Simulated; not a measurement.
{"formula": "ZnGeP2", "space_group": "I-42d", "property": "dielectric response", "method": {"name": "r²SCAN perturbation theory, at 0 K", "program": "dft", "known_error": "In our tests against measurements, in r²SCAN, electronic permittivities of main-group and closed-shell compounds were typically 4% too high (65 crystals), and static ones under 20 were 4% off (85, mostly measured at room temperature)."}, "notes": ["In our tests on crystals that have gaps under 1.5 eV and no Pb or Bi, the electronic permittivity was up to 40% off.", "The indices and the reflectance, at normal incidence, hold well below the gap and above the vibrations, and the polarisability is by Clausius and Mossotti's relation. A single permittivity is a mean over directions, and the single index and the reflectance follow from the mean electronic permittivity. The principal indices are listed lowest first, and the birefringence is their spread.", "Tensors have x along a and y in the plane of a and b, and a Born tensor is that of the atom at its site's listed position, with a row for each direction of the field.", "The listed frequencies are harmonic, at Γ and transverse, with each degenerate set given once. Stability away from Γ wasn't calculated.", "The static permittivity is for a cell that keeps its shape, so it leaves out any part from a piezoelectric strain.", "The remaining notes are on the crystal's structure and ground state.", "The gap in r²SCAN is typically 20 to 30% too narrow, by our tests."], "caution": "The crystal's structure or ground state is in some doubt; see the notes after the results.", "values": {"static_permittivity": 12.2, "electronic_permittivity": 10.6, "ionic_permittivity": 1.63, "refractive_index": 3.25, "principal_refractive_indices": [3.237, 3.237, 3.277], "birefringence": 0.04, "reflectance_below_the_gap": 0.28, "electronic_polarisability_Å3_per_formula_unit": 14.5, "static_permittivity_tensor": [[12.1, 0, 0], [0, 12.1, 0], [0, 0, 12.4]], "electronic_permittivity_tensor": [[10.5, 0, 0], [0, 10.5, 0], [0, 0, 10.7]], "born_charges_e": [{"site": "Zn", "mean": 1.59, "tensor": [[1.65, 0.08, 0], [-0.08, 1.65, 0], [0, 0, 1.46]]}, {"site": "Ge", "mean": 2.12, "tensor": [[2.06, -0.23, 0], [0.23, 2.06, 0], [0, 0, 2.24]]}, {"site": "P", "mean": -1.85, "tensor": [[-1.75, 0, 0], [0, -1.95, 0.07], [0, -0.05, -1.85]]}], "infrared_active_frequencies_cm-1": [102, 124, 146, 204, 328, 339, 362, 376, 394], "permittivity_that_each_adds": [0.0, 0.0, 0.01, 0.07, 0.23, 0.45, 0.39, 0.39, 0.09], "other_optical_frequencies_cm-1": [126, 245, 322, 326, 363, 384], "highest_polar_longitudinal_frequency_cm-1": 401}, "measured": ["The measured highest zone-centre phonon that isn't an LO mode is 399 cm⁻¹, by infrared or Raman spectroscopy (quoted by Tyuterev, arXiv:1910.02347, 2019).", "The measured refractive index is 3.114, for light of 10.5 μm polarised along c (quoted by Durvasula and Murarka, GACIAC HB-84-01, 1984).", "The measured refractive index is 3.074, for light of 10.5 μm polarised in the basal plane (quoted by Durvasula and Murarka, GACIAC HB-84-01, 1984).", "A measured frequency includes anharmonicity, which a harmonic one leaves out, and a mode that the measurement doesn't see can lie higher.", "An index that is measured with visible or near-infrared light lies above its long-wavelength limit, and the more so the nearer the light is to the gap.", "Measured: electronic permittivity 10.07 (chalcopyrite).", "Measured: highest zone-centre phonon 399 cm⁻¹ (optical phonon spectroscopy).", "Measured: refractive index 3.14 (at 2300 nm).", "Measured: refractive index 3.09 (chalcopyrite).", "Measured: refractive index 3.1 (chalcopyrite, mid-infrared).", "Measured: size of the birefringence 0.04 (at 10600 nm).", "Measured: size of the birefringence 0.04 (chalcopyrite, approximate).", "Measured: static permittivity 11.48 (chalcopyrite)."], "structure": {"cell": {"a": 5.447, "c": 10.73}, "sites": [["Zn", "4a", 0, 0, 0], ["Ge", "4b", 0, 0, 0.5], ["P", "8d", 0.2542, 0.25, 0.125]], "relaxed_in": "r²SCAN", "starting_structure": "a measured one from the Crystallography Open Database"}, "ground_state": {"method": "r²SCAN", "program": "dft", "energy_above_hull_meV_per_atom": 0, "magnetic_order": "none"}, "notes_on_the_results": {"notes": ["Of the 1.63 that the ions add to the mean permittivity, 0.45 comes from the vibration at 339 cm⁻¹ (kinetic energy 74% P and 18% Zn), 0.39 from that at 362 cm⁻¹ (72% P and 24% Ge) and 0.39 from that at 376 cm⁻¹ (74% P and 25% Ge). The lowest vibration that adds 0.1 or more is at 328 cm⁻¹ (81% P and 19% Zn), and adds 0.23. The polar vibrations' mean frequency, weighted by what each adds and taken over inverse squares, is 340 cm⁻¹. That leaves out those under 204 cm⁻¹, which together add only 0.02.", "The lowest optical vibration's kinetic energy is 62% Zn, 20% P and 18% Ge, and the highest one's 82% P and 17% Ge.", "The remaining notes are on the crystal's structure and ground state.", "Learned potentials relaxed some other structures of this formula and put them higher, and DFT didn't calculate them, so one may still be lower."]}, "run_times": {"this_property": ["r²SCAN DFPT Γ-point phonons, permittivity and Born charges with their ground state (8 atoms, 5×5×5 k-mesh, 6×6×6 k-mesh for the field's response in a reduced basis): 2.2 min on 16 vCPUs (Intel Xeon)."]}}